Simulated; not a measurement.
{"series": "The resistance of the Σ3 (441)/(225)[1-10] asymmetric tilt boundary in cubic conductors", "what_changes": "the conductor, and with it any crystal structure and the boundary's lowest form, such as which element lies on its plane", "about": "These values are gathered from the members' own records, and the series may have further members that aren't given here. A pair of members is compared in the methods that have both. The methods disagree on it if two put it in opposite orders, each by more than any stated margin, and it's otherwise too close to tell if one is within that margin. Signs are counted likewise. A percentage is null where the mean size is within the margin. Agreement between methods doesn't show that they're right.", "quantities": [{"quantity": "the specific resistance at 300 K, in fΩ m²", "methods_and_checks": [{"for": ["Ag (fcc)", "Al (fcc)", "Mo (bcc)", "Rh (fcc)"], "about": "Landauer transmission from plane-wave DFT, in r²SCAN, PBEsol and LAK (the meta-GGA of Lebeda, Aschebrock and Kümmel), across one flat, ordered boundary that r²SCAN relaxed from potentials' proposals. The resistance leaves out the perfect crystals' ballistic one. This method missed its lab check. As a share of what measured polycrystals show for each boundary crossed, which is itself uncertain by up to twofold, the median resistance of clean coincidence boundaries was about 90% in Al, 20% in Cu and 20% in Ni. Against less certain measurements it was about 50% in Au and 80% in Mo. Aluminium's coherent twin resisted 9 times as much as in its one measurement, in each of two programs. Earlier studies by this method missed too, as real boundaries in bulk metals resisted more than the calculated ones."}, {"for": ["Au (fcc)", "Ir (fcc)", "Ta (bcc)", "W (bcc)"], "about": "Landauer transmission from plane-wave DFT, in r²SCAN, PBEsol, LAK (the meta-GGA of Lebeda, Aschebrock and Kümmel) and PBEsol+SOC (with spin–orbit coupling), across one flat, ordered boundary that r²SCAN relaxed from potentials' proposals. The resistance leaves out the perfect crystals' ballistic one. This method missed its lab check. As a share of what measured polycrystals show for each boundary crossed, which is itself uncertain by up to twofold, the median resistance of clean coincidence boundaries was about 90% in Al, 20% in Cu and 20% in Ni. Against less certain measurements it was about 50% in Au and 80% in Mo. Aluminium's coherent twin resisted 9 times as much as in its one measurement, in each of two programs. Earlier studies by this method missed too, as real boundaries in bulk metals resisted more than the calculated ones."}, {"for": ["CoAl (CsCl type)"], "about": "The resistance leaves out the perfect crystals' ballistic one. We found no usable measurement of the resistance of a boundary or fault in such a compound. On elemental metals' clean boundaries this method missed its lab check, as in earlier studies, since real polycrystals resisted up to several times as much."}, {"for": ["IrAl (CsCl type)"], "about": "Landauer transmission from plane-wave DFT, in r²SCAN, PBEsol, LAK (the meta-GGA of Lebeda, Aschebrock and Kümmel) and PBEsol+SOC (with spin–orbit coupling), across one flat, ordered boundary that r²SCAN relaxed from potentials' proposals. The resistance leaves out the perfect crystals' ballistic one. We found no usable measurement of the resistance of a boundary or fault in such a compound. On elemental metals' clean boundaries this method missed its lab check, as in earlier studies, since real polycrystals resisted up to several times as much."}, {"for": ["NiAl (CsCl type)", "RhAl (CsCl type)", "RuAl (CsCl type)", "TiN (rock salt)"], "about": "Landauer transmission from plane-wave DFT, in r²SCAN, PBEsol and LAK (the meta-GGA of Lebeda, Aschebrock and Kümmel), across one flat, ordered boundary that r²SCAN relaxed from potentials' proposals. The resistance leaves out the perfect crystals' ballistic one. We found no usable measurement of the resistance of a boundary or fault in such a compound. On elemental metals' clean boundaries this method missed its lab check, as in earlier studies, since real polycrystals resisted up to several times as much."}, {"for": ["Pd (fcc)"], "about": "The resistance leaves out the perfect crystals' ballistic one. This method missed its lab check. As a share of what measured polycrystals show for each boundary crossed, which is itself uncertain by up to twofold, the median resistance of clean coincidence boundaries was about 90% in Al, 20% in Cu and 20% in Ni. Against less certain measurements it was about 50% in Au and 80% in Mo. Aluminium's coherent twin resisted 9 times as much as in its one measurement, in each of two programs. Earlier studies by this method missed too, as real boundaries in bulk metals resisted more than the calculated ones."}, {"for": ["Pt (fcc)"], "about": "The resistance leaves out the perfect crystals' ballistic one. This method missed its lab check. As a share of what measured polycrystals show for each boundary crossed, which is itself uncertain by up to twofold, the median resistance of clean coincidence boundaries was about 90% in Al, 20% in Cu and 20% in Ni. Against less certain measurements it was about 50% in Au and 80% in Mo. Aluminium's coherent twin resisted 9 times as much as in its one measurement, in each of two programs. Earlier studies by this method missed too, as real boundaries in bulk metals resisted more than the calculated ones."}], "members": [{"member": "Ag (fcc)", "r²SCAN": 0.0876, "PBEsol": 0.0945, "LAK": 0.0868}, {"member": "Al (fcc)", "r²SCAN": 0.241, "PBEsol": 0.22, "LAK": 0.245}, {"member": "Au (fcc)", "r²SCAN": 0.113, "PBEsol": 0.12, "LAK": 0.107, "PBEsol+SOC": 0.133}, {"member": "CoAl (CsCl type)"}, {"member": "Ir (fcc)", "note": "In PBEsol+SOC: the program didn't reach its target for the k-points. In the transmission's longer slab r²SCAN leaves a force of 0.13 eV/Å on a relaxed atom.", "r²SCAN": 0.279, "PBEsol": 0.277, "LAK": 0.289, "PBEsol+SOC": 0.318}, {"member": "IrAl (CsCl type)", "note": "In r²SCAN, PBEsol, LAK and PBEsol+SOC: a crystal's potential in the slab strays from its bulk's by over 0.15 eV somewhere, so the slab may be too short. In the transmission's longer slab r²SCAN leaves a force of 0.27 eV/Å on a relaxed atom.", "r²SCAN": 8.63, "PBEsol": 7.81, "LAK": 10.2, "PBEsol+SOC": 8.91}, {"member": "Mo (bcc)", "note": "In the transmission's longer slab r²SCAN leaves a force of 0.12 eV/Å on a relaxed atom.", "r²SCAN": 0.888, "PBEsol": 0.857, "LAK": 0.932}, {"member": "NiAl (CsCl type)", "note": "Few or none of the search's random starts led straight to this form, so a lower one may well exist.", "r²SCAN": 0.725, "PBEsol": 0.7, "LAK": 0.756}, {"member": "Pd (fcc)"}, {"member": "Pt (fcc)"}, {"member": "Rh (fcc)", "r²SCAN": 0.208, "PBEsol": 0.214, "LAK": 0.199}, {"member": "RhAl (CsCl type)", "note": "In the transmission's longer slab r²SCAN leaves a force of 0.12 eV/Å on a relaxed atom.", "r²SCAN": 4.01, "PBEsol": 3.81, "LAK": 4.31}, {"member": "RuAl (CsCl type)", "note": "In the transmission's longer slab r²SCAN leaves a force of 0.12 eV/Å on a relaxed atom.", "r²SCAN": 1.49, "PBEsol": 1.41, "LAK": 1.58}, {"member": "Ta (bcc)", "note": "Its disturbed atoms lie in separate layers, or spread over more than 9 Å, so it may include a fault beside the named boundary, and its values are those of the whole. A lower candidate was set aside, since its grains had distorted to their middles or its relaxation hadn't ended. The bicrystal in which it was searched was distorted even in its grains' middles, so thicker grains may have another form.", "r²SCAN": 1.19, "PBEsol": 1.1, "LAK": 1.34, "PBEsol+SOC": 1.11}, {"member": "TiN (rock salt)", "note": "In the transmission's longer slab r²SCAN leaves a force of 0.24 eV/Å on a relaxed atom.", "r²SCAN": 1.11, "PBEsol": 1.06, "LAK": 1.14}, {"member": "W (bcc)", "note": "In the transmission's longer slab r²SCAN leaves a force of 0.16 eV/Å on a relaxed atom.", "r²SCAN": 1.55, "PBEsol": 1.43, "LAK": 1.81, "PBEsol+SOC": 1.66}]}]}